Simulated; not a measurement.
{"property": "local vibrational modes of a defect", "host": "bulk 2H-MoS₂", "formula": "MoS2", "defect": "C on a site of S paired with W on a site of Mo", "symbol": "C_S–W_Mo", "charge": "-1", "space_group_of_the_host": "P6_3/mmc", "series": ["Local modes of C on a site of S paired with another defect, in bulk 2H-MoS₂", "Local modes of C_S–W_Mo in bulk 2H-MoS₂, by charge", "Local modes of C_S–W_Mo(-1) across hosts"], "method": "Every value is calculated by DFT, and not measured, in the plane-wave PAW program VASP 6.6.1, and is in the meta-GGA r²SCAN unless it's under another method's name. The cell has 72 sites, on the measured lattice (Physical Review B 65, 0921051, 2002), with one mean-value k-point, a cutoff of 500 eV and the PAW files C_GW_new, Mo_sv_GW, S_GW and W_sv_GW. Its charge has a uniform background, and its forces no correction for that. Each run began with a rough one in PBEsol, from neutral atoms, whose mismatch in charge can set off a BRMIX warning there. The form and spin that it starts from were the lowest at this charge in HSE06, in a search of many sites, shapes and spins in our DFT code, on an earlier build, in which this charge is stable for some Fermi levels. That leaves out states whose carrier spreads into the host's bands. Such a search misses a lower form in about 4% of cases. r²SCAN relaxed that start, and moved the light atom (C#1) by ±0.02 Å along three axes. The other force constants began as the perfect supercell's in r²SCAN, with guessed springs for new bonds. Those that a local mode needs were then calculated, by further moves along it, until at least 95% of it lay along calculated moves. That analysis is by our own code. To compare methods, the screened hybrid HSE06 and the GGAs PBEsol and RPBE were each set to relax the defect in that cell, and to move it there along the highest of those modes, up to three (only the highest of a degenerate set), allowing for a small change in their shape. All keep that one lattice. Each method's own would change its values. There is no dispersion term, spin–orbit coupling, temperature or zero-point expansion of the lattice.", "lab_check": "For modes of heavier atoms, r²SCAN passed a check against 45 measured lines in semiconductors, with none in an oxide. It found no mode for one. Its harmonic values of the rest were 2.0% off on average and 9% at worst, and its changes between defects in one host were 8% off, with the right sign in 269 of the 270 that were over 3%. HSE06 was about 2% off, and PBEsol and RPBE 3 to 4% too low. Over both H and heavier atoms, 45 isotope shifts were 4.6% off. Most of the measured lines were read in abstracts, reviews and tables, and no mode in a gap of the host's bands was among them.", "known_error": "In 95 defects in oxides, nitrides and other crystals with wide gaps, a cell of about twice this size changed local modes by 0.5% on average and 2.6% at most, but for one that relaxed otherwise. A 2×2×2 k-mesh changed those of about 120 defects by 0.2% on average and 3% at most. Harder PAW files at 950 eV changed 115 defects' modes by 0.5% on average and 7% at most. Moving every atom changed three defects' by at most 0.2%. A mode near a band's edge can count as local in one cell and not in another, and one can be missed if it's weakly localised, above all in a gap, or if it lies mostly on a displaced neighbour. Under 1,000 cm⁻¹ HSE06's values, which come from its forces, are now and then rough. ", "definitions": "A local mode here lies outside the perfect crystal's phonon bands (over 1% above their top, or in a gap and 2.5% clear of them), and has at least 30% of its kinetic energy on the light atoms and their neighbours. The defect's other atoms may have modes of their own, which are given apart, and only where they were calculated and lie over 2% above the bands. The point group is that of the atoms within about 3 Å of the defect, to 0.05 Å. Modes that it makes degenerate are given as one, at their mean, since the cell's shape and its k-points can split them, and can lower the point group too. Wavenumbers are harmonic unless they're called anharmonic, and are for each element's commonest isotope. Whether a mode shows in infrared absorption or Raman scattering isn't calculated. A light atom's force constants and own wavenumbers are with every other atom held, along its three principal axes, and aren't lines of a spectrum. Its quartiles are those of the wavenumbers among which its kinetic energy along that axis is shared once all atoms move. Inside the host's bands these are rough, since they rest mostly on the perfect crystal's force constants, and are no sharp lines. A small v is a vacancy.", "structure_in_r²SCAN": {"shape": "One C lies 0.55 Å from a 3-fold site of S, with 1 W at 2.04 Å and 2 Mo at 2.05 Å. One W lies on a 6-fold site of Mo, with 1 C at 2.04 Å, 5 S at 2.41 to 2.42 Å and 2 Mo at 3.07 Å. Those two atoms are 2.04 Å apart.", "point_group": "Cs", "atoms_Å": {"C#1": "0.000 0.000 0.000", "W#2": "-0.001 -1.765 -1.020", "Mo#3": "1.536 0.893 -1.020", "Mo#4": "-1.537 0.893 -1.020"}, "largest_force_left_eV/Å": 0.01}, "electrons_in_r²SCAN": {"net_spin_μB": 1, "moments_in_the_atoms'_spheres_μB": {"C#1": 0.32}, "least_gap_within_one_spin_at_the_k_point_eV": 0.92, "energies_of_other_net_spins_above_it_unrelaxed_eV": {"3 μB": 1.44}}, "top_of_the_host's_phonon_bands_in_r²SCAN": "476 cm⁻¹, from the force constants of a perfect cell of 120 sites. Those lack the long-range field of the longest longitudinal optical waves, which may lie higher, or in a gap. Without that field a gap among the optical bands can also close, and a mode in it then isn't listed.", "local_modes": [{"r²SCAN_wavenumber_cm⁻¹": 623, "degeneracy": 1, "lies": "31% above the host's phonon bands", "motion": "It mainly stretches W#2–C#1.", "shares_of_its_kinetic_energy": {"C#1": 0.95, "W#2": 0.02}, "moves_for_a_longest_of_1": {"C#1": "0.01 0.91 0.42"}, "changes_of_bonds_with_those_moves": {"C#1–W#2": 1.03, "C#1–Mo#3": -0.2, "C#1–Mo#4": -0.18}, "direction_of_C#1's_move": "65° from the c axis", "isotopes_in_r²SCAN": [{"change": "¹³C in place of ¹²C at C#1", "wavenumber_cm⁻¹": 600, "shift_cm⁻¹": -23.2}], "by_method_cm⁻¹": {"r²SCAN": 623, "HSE06": 626, "PBEsol": 617, "RPBE": 612}, "methods'_range_as_%_of_their_mean": 2.3}, {"r²SCAN_wavenumber_cm⁻¹": 589, "degeneracy": 1, "lies": "24% above the host's phonon bands", "shares_of_its_kinetic_energy": {"C#1": 0.9, "Mo#3": 0.03, "Mo#4": 0.02}, "moves_for_a_longest_of_1": {"C#1": "-0.22 -0.42 0.88", "Mo#3": "0.04 0.04 -0.04", "Mo#4": "-0.02 0.03 -0.03"}, "changes_of_bonds_with_those_moves": {"C#1–Mo#3": 0.85, "C#1–Mo#4": 0.5}, "direction_of_C#1's_move": "28° from the c axis", "isotopes_in_r²SCAN": [{"change": "¹³C in place of ¹²C at C#1", "wavenumber_cm⁻¹": 569, "shift_cm⁻¹": -20.7}], "by_method_cm⁻¹": {"r²SCAN": 589, "HSE06": 596, "PBEsol": 581, "RPBE": 577}, "methods'_range_as_%_of_their_mean": 3.2}, {"r²SCAN_wavenumber_cm⁻¹": 587, "degeneracy": 1, "lies": "23% above the host's phonon bands", "shares_of_its_kinetic_energy": {"C#1": 0.93, "Mo#4": 0.03}, "moves_for_a_longest_of_1": {"C#1": "0.98 -0.10 0.18", "Mo#4": "-0.06 0.01 -0.02"}, "changes_of_bonds_with_those_moves": {"C#1–Mo#3": -0.63, "C#1–Mo#4": 0.93}, "direction_of_C#1's_move": "79° from the c axis", "isotopes_in_r²SCAN": [{"change": "¹³C in place of ¹²C at C#1", "wavenumber_cm⁻¹": 565, "shift_cm⁻¹": -21.5}], "by_method_cm⁻¹": {"r²SCAN": 587, "HSE06": 588, "PBEsol": 583, "RPBE": 575}, "methods'_range_as_%_of_their_mean": 2.3}], "light_atoms_in_r²SCAN": [{"atom": "C#1", "neighbours_Å": {"W#2": 2.038, "Mo#3": 2.049, "Mo#4": 2.05}, "principal_axes": [{"axis": "0.01 0.93 0.38", "force_constant_eV/Å²": 16.4, "own_wavenumber_cm⁻¹": 609, "quartiles_cm⁻¹": [620, 620, 620]}, {"axis": "1.00 0.02 -0.09", "force_constant_eV/Å²": 14.4, "own_wavenumber_cm⁻¹": 571, "quartiles_cm⁻¹": [590, 590, 590]}, {"axis": "-0.09 0.38 -0.92", "force_constant_eV/Å²": 14.1, "own_wavenumber_cm⁻¹": 565, "quartiles_cm⁻¹": [590, 590, 590]}]}], "bonds_by_method_Å": {"C#1–W#2": {"r²SCAN": 2.038, "HSE06": 2.036, "PBEsol": 2.033, "RPBE": 2.044}}, "host_crystal": {"primitive_cell_Å": ["3.1690 0.0000 0.0000", "-1.5845 2.7444 0.0000", "0.0000 0.0000 12.3240"], "supercell_matrices": {"72 sites": [[2, 4, 0], [2, -2, 0], [-1, 0, -1]]}}, "run_times": ["r²SCAN relaxation, force constants and local modes, in VASP, in the small cell (72 atoms): 4,726 s on 16 vCPUs (AMD EPYC).", "HSE06 relaxation and displacements, in VASP, in the small cell (72 atoms): 6,040 s on 32 vCPUs (Intel Xeon).", "PBEsol relaxation and displacements, in VASP, in the small cell (72 atoms): 1,828 s on 16 vCPUs (AMD EPYC).", "RPBE relaxation and displacements, in VASP, in the small cell (72 atoms): 1,541 s on 16 vCPUs (Intel Xeon).", "r²SCAN single point at another spin, in VASP, in the small cell (72 atoms): 252 s on 16 vCPUs (AMD EPYC)."]}